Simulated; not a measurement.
{"formula": "Cs2CaEuBi2", "space_group": "P-4m2", "property": "band gap", "method": {"name": "HSE06, without phonons or spin–orbit coupling", "program": "our DFT code", "known_error": "In our tests on three rock-salt chalcogenides of divalent europium, HSE06's gap was 1 to 1.5 eV narrower than the measured one, and we have no test on its other compounds."}, "notes": ["Whether the gap is direct is judged in the zone of the magnetic cell, which is twice as large as the crystal's primitive cell and folds its bands.", "With divalent europium this gap depends on the code: VASP's is usually about 0.3 eV narrower than our DFT code's.", "Spin–orbit coupling, which is left out, may narrow or close this gap.", "In our tests on 266 insulators with bismuth, it took 0.45 eV off the gap in the median, and up to 1.7.", "HSE06 with spin–orbit coupling isn't set up here for magnets.", "The remaining notes are on the crystal's structure and ground state.", "r²SCAN can make the volume of a compound of divalent Eu 5% too small.", "r²SCAN puts europium's filled 4f states too high, so the real gap may be much wider than r²SCAN's.", "The ground state's two gaps alone don't show whether spin–orbit coupling has inverted the bands.", "r²SCAN+rVV10 can choose the wrong magnetic order, or give one to a crystal that really has none."], "structure": {"cell": {"a": 5.557, "c": 8.91}, "sites": [["Cs", "2g", 0, 0.5, 0.3657], ["Ca", "1a", 0, 0, 0], ["Eu", "1b", 0.5, 0.5, 0], ["Bi", "2g", 0, 0.5, 0.8055]], "relaxed_in": "r²SCAN+rVV10", "starting_structure": "a calculated one from the Open Quantum Materials Database"}, "values": {"band_gap_eV": 1.49, "gap_type": "direct", "least_direct_gap_eV": 1.49, "band_gap_with_spin_orbit_eV": null}, "ground_state": {"method": "r²SCAN+rVV10", "program": "our DFT code", "energy_above_hull_meV_per_atom": 1, "band_gap_eV": 0.34, "band_gap_with_spin_orbit_eV": 0.11, "magnetic_order": "antiferromagnetic"}, "run_times": {"this_property": ["Our DFT code, HSE06 single point with band energies (12 atoms, 3×3×3 k-mesh, bands at 5 k-points, spin-polarised): 54 s on 16 vCPUs (AMD EPYC)."]}}